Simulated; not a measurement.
{"formula": "CaAg2ZrF8", "space_group": "I-4", "property": "electronic permittivity and Born charges", "method": {"name": "HSE06 perturbation theory, with the ions held, on the structure from r²SCAN", "program": "dft", "known_error": "In our tests of HSE06 on 19 crystals without moments, the electronic permittivity was typically 2% from the measured one, and at worst 35% too low."}, "notes": ["The indices and the reflectance, at normal incidence, hold well below the gap and above the vibrations, and the polarisability is by Clausius and Mossotti's relation. A single permittivity is a mean over directions, and the single index and the reflectance follow from the mean electronic permittivity. The principal indices are listed lowest first, and the birefringence is their spread.", "Tensors have x along a and y in the plane of a and b, and a Born tensor is that of the atom at its site's listed position, with a row for each direction of the field. An element's sites are numbered in the structure's order.", "The structure's stability wasn't tested in HSE06.", "The remaining notes are on the crystal's structure and ground state.", "r²SCAN puts Cu's and Ag's filled d levels too high, so such a compound's gap is typically 1 to 2 eV too narrow, and can close."], "caution": "The crystal's structure or ground state is in some doubt; see the notes after the results.", "values": {"electronic_permittivity": 2.49, "refractive_index": 1.58, "principal_refractive_indices": [1.565, 1.585, 1.585], "birefringence": 0.02, "reflectance_below_the_gap": 0.05, "electronic_polarisability_Å3_per_formula_unit": 13.3, "electronic_permittivity_tensor": [[2.51, 0, 0], [0, 2.51, 0], [0, 0, 2.45]], "born_charges_e": [{"site": "Ag1", "mean": 1.31, "tensor": [[1.44, -0.03, 0], [0.03, 1.44, 0], [0, 0, 1.04]]}, {"site": "Ag2", "mean": 1.32, "tensor": [[1.55, 0.04, 0], [-0.04, 1.55, 0], [0, 0, 0.87]]}, {"site": "Ca", "mean": 2.48, "tensor": [[2.46, -0.02, 0], [0.02, 2.46, 0], [0, 0, 2.52]]}, {"site": "Zr", "mean": 4.76, "tensor": [[4.73, 0, 0], [0, 4.73, 0], [0, 0, 4.84]]}, {"site": "F1", "mean": -1.23, "tensor": [[-1.12, -0.05, -0.31], [0, -1.21, 0.46], [-0.31, 0.39, -1.35]]}, {"site": "F2", "mean": -1.24, "tensor": [[-1.27, 0.51, 0.06], [0.46, -1.49, -0.29], [0.02, -0.23, -0.97]]}]}, "structure": {"cell": {"a": 5.786, "c": 10.051}, "sites": [["Ag", "2a", 0, 0, 0], ["Ag", "2c", 0, 0.5, 0.25], ["Ca", "2b", 0, 0, 0.5], ["Zr", "2d", 0, 0.5, 0.75], ["F", "8g", 0.1566, 0.3341, 0.9172], ["F", "8g", 0.1869, 0.2121, 0.679]], "relaxed_in": "r²SCAN", "starting_structure": "a calculated one, made by putting other elements into a structure from the Materials Project or the Crystallography Open Database and relaxing it with the learned potential PET-OMat"}, "ground_state": {"method": "r²SCAN", "program": "dft", "energy_above_hull_meV_per_atom": 36, "magnetic_order": "none"}, "notes_on_the_results": {"notes": ["The remaining notes are on the crystal's structure and ground state.", "In a separate calculation of its elastic constants at 0 K, a strain lowered the structure's energy, so it came out mechanically unstable. These values are for it undistorted."]}, "run_times": {"this_property": ["HSE06 single point (12 atoms, 3×3×3 k-mesh): 14 s on 16 vCPUs (AMD EPYC).", "HSE06 DFPT permittivity and Born charges with their ground state (12 atoms, 3×3×3 k-mesh, further k-points of its own for the field's response): 46 s on 16 vCPUs (Intel Xeon).", "Together these used 16 vCPU-minutes."]}}